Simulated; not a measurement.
{"formula": "CaErO(BO3)", "space_group": "Pnma", "property": "band gap", "method": {"name": "HSE06, without phonons or spin–orbit coupling", "program": "our DFT code"}, "notes": ["Real 4f levels can lie within the gap, and absorb light below it.", "The remaining notes are on the crystal's structure and ground state.", "Er is calculated as trivalent, with its 4f electrons held in the core, so their moment and levels are left out. Its PAW file is pslibrary's, regenerated with an added f projector that was set by agreement with VASP."], "structure": {"cell": {"a": 10.42, "b": 3.541, "c": 9.496}, "sites": [["Ca", "4c", 0.0842, 0.25, 0.1662], ["Er", "4c", 0.1105, 0.25, 0.5882], ["B", "4c", 0.2018, 0.25, 0.8678], ["O", "4c", 0.0076, 0.25, 0.385], ["O", "4c", 0.069, 0.25, 0.8534], ["O", "4c", 0.256, 0.25, 0.9999], ["O", "4c", 0.2754, 0.25, 0.7464]], "relaxed_in": "r²SCAN", "starting_structure": "a guess, made by putting other elements into another crystal's structure, and relaxing or resizing it with learned potentials"}, "values": {"band_gap_eV": 6.09, "gap_type": "direct", "valence_top_at": "Γ", "conduction_bottom_at": "Γ", "least_direct_gap_eV": 6.09}, "ground_state": {"method": "r²SCAN", "program": "our DFT code", "energy_above_hull_meV_per_atom": 0, "band_gap_eV": 4.97, "magnetic_order_without_4f_moments": "none"}, "notes_on_the_results": {"on_the_method": {"known_error": "In our tests on 19 crystals other than halides to which it gave over 6 eV, HSE06 missed the measured gap, mostly an edge of absorption, by 0.65 eV on average, and was usually too narrow."}}, "run_times": {"this_property": ["Our DFT code, HSE06 single point with band energies (28 atoms, 24 k-points, bands at 4 k-points): 1.8 min on 16 vCPUs (AMD EPYC)."]}}